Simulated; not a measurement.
{"formula": "Ba2Au3GaGe4", "space_group": "P-4m2", "property": "optical response and colour of a metal", "method": {"name": "r²SCAN", "program": "dft", "known_error": "In our tests on 21 metals, its reflectance near 633 nm missed the measured one by 4 percentage points in the median, but by 19 to 28 in copper, TiN and AuAl₂, and in an earlier test by 38 in VN."}, "notes": ["The spectrum is that of independent particles, without local fields or spin–orbit coupling. The free electrons' damping isn't calculated, but taken as 0.1 eV. The transitions between bands are smeared by 0.1 eV, and their lifetimes, which would smooth peaks and dips, are left out.", "A reflectance is a flat surface's at normal incidence, and the colour is that of its mirror reflection in daylight. They and ε are means over polarisations. The film is free-standing and has that mean ε, and the sunlight is AM1.5G. The sphere is far smaller than the wavelength, and a value for a range is a mean over photon energy.", "r²SCAN puts the filled d bands of Au too high, so any transitions from them begin too low, in a true metal by some tenths of an eV.", "The lowest plasmon is taken as the first energy at which ε₁ rises through zero with an ε₂ under 2, or under 5 if that zero is sharp. The strongest peak of energy loss can lie far higher. Over 8 eV ε₁ often grazes zero, so the plasmon can be many eV wide, and another zero could have counted. Its energy hasn't been tested against measurement."], "values": {"unscreened_plasma_energy_of_free_electrons_eV": 3.97, "least_unscreened_plasma_energy_over_polarisations_eV": 2.31, "polarisation_of_plasmon_and_onset": "across c", "lowest_plasmon_eV": 11.97, "interband_onset_eV": null, "reflectance_percent": {"450 nm": 48, "550 nm": 52, "633 nm": 53, "650 nm": 54}, "permittivity_at_633_nm": {"ε1": -2.2, "ε2": 15}, "interband_ε2": {"0.5 eV": 72, "0.75 eV": 36, "1 eV": 28, "1.25 eV": 19, "1.5 eV": 19, "2 eV": 15, "3 eV": 13, "5 eV": 6.5}, "plasmonic_quality_−ε1/ε2_at_633_nm": 0.14, "colour_CIELAB": {"L*": 77, "a*": -1, "b*": 3, "C*": 3}, "sunlight_absorbed_by_an_opaque_piece_percent": 40, "daylight_through_a_10_nm_film_percent": 29, "width_of_hyperbolic_range_eV": 0.0, "absorption_of_a_small_sphere_in_water_um2_per_um3": {"400 to 700 nm": 18, "700 to 1350 nm": 6.1}, "mean_interband_ε2_from_800_to_2500_nm": 30}, "structure": {"cell": {"a": 4.615, "c": 10.651}, "sites": [["Ba", "2g", 0, 0.5, 0.2497], ["Au", "1a", 0, 0, 0], ["Au", "2g", 0, 0.5, 0.6229], ["Ga", "1b", 0.5, 0.5, 0], ["Ge", "1c", 0.5, 0.5, 0.5], ["Ge", "1d", 0, 0, 0.5], ["Ge", "2g", 0, 0.5, 0.8699]], "relaxed_in": "r²SCAN", "starting_structure": "a calculated one from the Alexandria database"}, "ground_state": {"method": "r²SCAN", "program": "dft", "energy_above_hull_meV_per_atom": 16, "magnetic_order": "none"}, "notes_on_the_results": {"notes": ["The free electrons' plasma energy is 3.97 eV (4.6 across c and 2.3 along c). The plasmon is given for light polarised across c, where the crystal conducts best. With the transitions between bands, the lowest plasmon lies at 11.97 eV, where that polarisation's ε₁ rises through zero and ε₂, with the free electrons' part, is 0.95.", "For light polarised across c, the ε₂ of the transitions between bands is already over 1 at 0.3 eV, the lowest energy that is looked at, so no onset is given. A clear window, in which it stays under 1 just above the plasmon, is looked for only where the plasmon lies under 5 eV.", "At 633 nm, by axis, ε is −5.6 + 16i across c and 4.6 + 14i along c. Depending on the polarisation, it reflects 58% across c and 44% along c, a contrast of 14 points.", "The absorption of a small sphere of it in water has no strong, clear peak between 0.5 and 5 eV, but rises to 76 μm² per μm³ by 5 eV. The sphere's plasmon needs ε₁ near −3.5 and a small ε₂.", "From 1.23 eV to 3.15 eV, ε₁ is negative for one polarisation and positive for another, and that is the widest of several such stretches. But to count as hyperbolic it has to be larger in size than ε₂ in both, and no such range is 0.05 eV wide. Within that stretch it comes nearest at 1.99 eV, where ε is −5.3 + 15i across c and 4.9 + 14i along c."]}, "run_times": {"this_property": ["r²SCAN single point with independent-particle optics (10 atoms, 256 k-points, 128-point k-mesh for the optics, 148 bands, k·p interpolation between the k-points): 95 s on 4 vCPUs (AMD EPYC)."]}}